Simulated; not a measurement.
{"formula": "Cu3Au2Zn4", "space_group": "C2/m", "property": "orbital make-up of the electronic states", "method": {"name": "r²SCAN, with Löwdin's projections of the states", "program": "our DFT code", "known_error": "In our tests on 61 crystals, our DFT code and VASP agreed within 0.05 eV on a centre and 1 point on a share nine times in ten, but another choice of orbitals often changes a share by 10 to 60% of itself, and typically moves a centre by 0.1 eV, or by 0.3 for an early metal's d and 0.7 for a metal's p."}, "notes": ["Our DFT code projects the states on free atoms' orbitals, made orthogonal by Löwdin's method, and our own script averages over energy, so counts and shares are approximate.", "A shell's centre is the mean energy of the middle 80% of its filled states, over all its element's atoms, and its marks are the means around their 10% and 90% points. Its count includes its share of the bonds, so a formally empty shell has one too.", "In our tests against measurement (in arXiv:1505.05245 and arXiv:2007.11150), r²SCAN put the d states of Zn and Cd 1.6 to 3.2 eV too high.", "Energies are from the Fermi level, and states are counted down to −12 eV, or −17 for Zn 3d. A shell may have gaps between its marks, so its centre is a mean and needn't be a level. Weight in a distant band can pull a mark far out, and the centre too.", "Densities of states are of both spins, and are converged to about 5%, except beside narrow peaks and in dips. Those at the Fermi level are averaged over about 0.1 eV, so beside a steep edge they take in its tail.", "These states are calculated without spin–orbit coupling, which would split Au 5d."], "caution": "Some of these results are doubtful; see the notes after them.", "structure": {"cell": {"a": 8.377, "b": 3.814, "c": 8.126, "beta": 106.97}, "sites": [["Cu", "2a", 0, 0, 0], ["Cu", "4i", 0.3393, 0, 0.4461], ["Au", "4i", 0.3297, 0, 0.7776], ["Zn", "4i", 0.0093, 0, 0.3446], ["Zn", "4i", 0.3369, 0, 0.1128]], "relaxed_in": "r²SCAN", "starting_structure": "a calculated one from the Alexandria database"}, "values": {"filled_shells": {"Cu 3d": {"electrons_per_atom": 9.8, "centre_eV": -3.11, "lower_mark_eV": -4.5, "upper_mark_eV": -2.3}, "Au 5d": {"electrons_per_atom": 9.8, "centre_eV": -5.46, "lower_mark_eV": -7.3, "upper_mark_eV": -3.5}, "Zn 3d": {"electrons_per_atom": 10.0, "centre_eV": -7.87, "lower_mark_eV": -8.3, "upper_mark_eV": -6.9}}, "states_at_the_fermi_level_per_eV_per_atom": 0.27, "mean_states_per_eV_per_atom_in_ranges_from_the_fermi_level": {"−1.5 to 0 eV": 0.28, "−0.3 to 0 eV": 0.28, "0 to 0.3 eV": 0.26, "0 to 1.5 eV": 0.23}, "shares_at_the_fermi_level_percent": {"Cu 3d": 11, "Au 5d": 5, "Zn 3d": 1, "the rest": 83}, "states_at_the_fermi_level_per_eV_per_atom_of_its_element": {"Cu 3d": 0.088, "Au 5d": 0.064, "Zn 3d": 0.006}}, "ground_state": {"method": "r²SCAN", "program": "our DFT code", "energy_above_hull_meV_per_atom": 11, "magnetic_order": "none"}, "notes_on_the_results": {"notes": ["Within 1.5 eV of the Fermi level the density of states, per eV and atom and averaged over about 0.1 eV, is highest (0.36) at the lower end of that range. Within 1.5 eV of the Fermi level it is lowest (0.20) at the upper end of that range.", "The rest of the states lies in shells that aren't named, such as most elements' outer s, or in no orbital, as between the atoms. At the Fermi level it is so large that the named shells are a poor description. Most metals' empty p shells aren't projected on, so their neighbours' counts and shares take in part of that weight."]}, "run_times": {"this_property": ["Our DFT code, r²SCAN single point with density of states (9 atoms, 500 k-points, 3,249-point k-mesh for the density of states): 47 s on 16 vCPUs (AMD EPYC)."]}}